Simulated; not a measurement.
{"formula": "CuCoF4", "space_group": "Cmmm", "property": "quasiparticle band gap", "method": {"name": "G₀W₀ from r²SCAN, without phonons or spin–orbit coupling", "program": "VASP 6.6.1", "known_error": "In our tests on 16 magnetic insulators of 3d metals, G₀W₀ from r²SCAN missed the measured gap, mostly an optical one, by 0.35 eV on average and by 1.1 at worst, and was usually too narrow, but in one more, which r²SCAN leaves nearly without a gap, it was 2.3 eV too narrow."}, "notes": ["The remaining notes are on the crystal's structure and ground state.", "r²SCAN+U can choose the wrong magnetic order, or give one to a crystal that really has none."], "caution": "The crystal's structure or ground state is in some doubt; see the notes after the results.", "values": {"band_gap_eV": null}, "structure": {"cell": {"a": 6.597, "b": 6.375, "c": 3.243}, "sites": [["Cu", "2a", 0, 0, 0], ["Co", "2c", 0.5, 0, 0.5], ["F", "4h", 0.2002, 0, 0.5], ["F", "4i", 0, 0.2969, 0]], "relaxed_in": "r²SCAN+U (U = 2.3 eV on Co)", "starting_structure": "a calculated one from the Open Quantum Materials Database"}, "ground_state": {"method": "r²SCAN+U", "program": "our DFT code", "energy_above_hull_meV_per_atom": 19, "band_gap_eV": 0.5, "magnetic_order": "ferrimagnetic"}, "notes_on_the_results": {"notes": ["G₀W₀ gives no result, since VASP's run in r²SCAN ended with no gap, and so would screen the crystal as a metal.", "The remaining notes are on the crystal's structure and ground state.", "The crystal has moments on Cu, which has no U, and in our tests on such compounds the gap in r²SCAN+U was typically a third of HSE06's."]}, "run_times": {"this_property": ["VASP, ground state for G₀W₀, unfinished (6 atoms, 8 k-points): 72 s on 16 vCPUs (Intel Xeon)."]}}